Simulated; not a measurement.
{"material": "monolayer GaS on Sn(101)", "family": "contacts to monolayer semiconductors", "design": {"channel": "GaS", "contact": "Sn", "face": "(101)"}, "system": "monolayer GaS on Sn(101)", "channel": "GaS", "contact": "Sn", "contact_structure": "white tin", "contact_face": "(101)", "method": "One unstrained sheet on a slab of the contact, relaxed in r²SCAN+rVV10 by our DFT code, with 0.1 eV of Gaussian smearing, from a structure that the learned potential PET-MAD had chosen and relaxed. The free sheet's HSE06 band edges, with spin–orbit shifts from r²SCAN in VASP, are placed by the electrostatic potential at the sheet's innermost atoms. The values are the cells' weighted mean.", "check_against_measurements": {"summary": "Against published spectra of 18 monolayers on clean conductors (such as those of Bruix et al.), hole barriers were 0.20 eV off (root mean square, and 0.64 at worst), and the change from one channel to another 0.13 eV off, while three monolayer transistors' electron barriers (Xing et al. and Liu et al.) were 0.16 to 0.63 eV under the calculated ones. The change from one contact to another is much less sure: in those spectra it was 0.23 eV off, no better than predicting no change (0.20), and in devices, mostly of thicker flakes that were calculated as one sheet, it was 0.34 eV off against 0.42, a gain that rests on one laboratory's series, with only 5 of 14 large calculated changes measured at half their size or more. One more measured contact gave no result, as its relaxation didn't settle. A later comparison, with one spectrum each of MoSSe, WSSe, PtTe₂, phosphorene, arsenene and PbI₂ (such as that of Sakano et al.), was worse: their hole barriers were 0.38 eV off (0.73 for phosphorene), and a change of channel 0.41 eV, against 0.73 for predicting none. Beyond those, only the dichalcogenides of Mo and W, PtSe₂, InSe and GaSe were compared. The other properties, the metallic compounds and most of the other contacts weren't.", "properties": {"electron barrier": {"bar": "missed, with an error of 0.23 eV in a change of contact in spectra, against 0.20 for predicting no change, though it met the bar in devices and, over all the spectra, for a change of channel", "least_change_taken_as_resolved": "0.45 eV"}, "hole barrier": {"bar": "missed, with an error of 0.23 eV in a change of contact in spectra, against 0.20 for predicting no change, though it met the bar in devices and, over all the spectra, for a change of channel", "least_change_taken_as_resolved": "0.45 eV"}}, "failed": {"a barrier's change between two contacts, against spectra": "an error in a change of 0.23 eV, against a bar of 0.40 and 0.20 for predicting no change, though it beat that against devices"}}, "limits": "This is an ideal, clean and static contact to an undoped sheet, unlike a metal that is evaporated straight onto one. The free sheet's edges are moved rigidly, which leaves out the contact's screening of the gap and the mixing of their states. Barriers read from transistors can be far lower. Only pure Fe, Co and Ni have spin, and no charge density wave is looked for, though a contact's free top layer can relax into one. The sheet can shift one thin slab's work function by up to about 0.3 eV.", "definitions": "The electron barrier is the sheet's conduction edge less the Fermi level, and the hole barrier the Fermi level less its valence edge. The spacing is between the two facing planes of atoms. The work of separation parts the two without letting either relax.", "free_sheet": {"structure": "GaSe type", "lattice_A": [3.576, 3.576], "ionisation_energy_eV": 6.808, "electron_affinity_eV": 3.534}, "values": {"electron_barrier_eV": 0.57, "hole_barrier_eV": 2.705, "work_function_of_slab_underside_eV": 4.117, "vacuum_level_change_on_adding_sheet_eV": -0.007, "rigid_work_of_separation_J_per_m2": 0.279, "spacing_between_outer_planes_A": 3.377}, "cells": [{"contact_thickness": "8 planes", "contact_strains": [0.0157, -0.0047], "area_A2": 177.19, "weight": 0.5, "values": {"electron_barrier_eV": 0.608, "hole_barrier_eV": 2.667, "work_function_of_slab_underside_eV": 4.161, "vacuum_level_change_on_adding_sheet_eV": -0.012, "rigid_work_of_separation_J_per_m2": 0.268, "spacing_between_outer_planes_A": 3.414}, "largest_force_eV_per_A": 0.019, "structure_from_learned_potential": {"cell_A": [[-1.788, 9.291, 0.0], [-17.88, -6.194, 0.0], [0.0, 0.0, 30.538]], "symbols": ["Ga", "Ga", "S", "S", "Ga", "Ga", "S", "S", "Ga", "Ga", "S", "S", "Ga", "Ga", "S", "S", "Ga", "Ga", "S", "S", "Ga", "Ga", "S", "S", "Ga", "Ga", "S", "S", "Ga", "Ga", "S", "S", "Ga", "Ga", "S", "S", "Ga", "Ga", "S", "S", "Ga", "Ga", "S", "S", "Ga", "Ga", "S", "S", "Ga", "Ga", "S", "S", "Ga", "Ga", "S", "S", "Ga", "Ga", "S", "S", "Ga", "Ga", "S", "S", "Sn", "Sn", "Sn", "Sn", "Sn", "Sn", "Sn", "Sn", "Sn", "Sn", "Sn", "Sn", "Sn", "Sn", "Sn", "Sn", "Sn", "Sn", "Sn", "Sn", "Sn", "Sn", "Sn", "Sn", "Sn", "Sn", "Sn", "Sn", "Sn", "Sn", "Sn", "Sn", "Sn", "Sn", "Sn", "Sn", "Sn", "Sn", "Sn", "Sn", "Sn", "Sn", "Sn", "Sn", "Sn", "Sn", "Sn", "Sn", "Sn", "Sn", "Sn", "Sn", "Sn", "Sn", "Sn", "Sn", "Sn", "Sn", "Sn", "Sn", "Sn", "Sn", "Sn", "Sn", "Sn", "Sn", "Sn", "Sn", "Sn", "Sn", "Sn", "Sn"], "positions_A": [[-16.462, -2.834, 22.461], [-16.471, -2.84, 20.014], [-16.454, -0.765, 23.53], [-16.461, -0.768, 18.928], [-18.249, 0.266, 22.462], [-18.256, 0.268, 20.013], [-18.246, 2.333, 23.535], [-18.248, 2.328, 18.91], [-12.882, -2.831, 22.45], [-12.884, -2.828, 19.999], [-12.883, -0.766, 23.529], [-12.88, -0.768, 18.889], [-14.667, 0.267, 22.448], [-14.658, 0.27, 19.994], [-14.671, 2.33, 23.531], [-14.675, 2.331, 18.887], [-16.458, 3.36, 22.453], [-16.457, 3.352, 20.002], [-16.457, 5.427, 23.53], [-16.468, 5.426, 18.917], [-9.31, -2.834, 22.455], [-9.312, -2.832, 20.007], [-9.308, -0.766, 23.527], [-9.302, -0.768, 18.911], [-11.096, 0.263, 22.447], [-11.096, 0.266, 19.994], [-11.099, 2.328, 23.529], [-11.095, 2.334, 18.904], [-12.885, 3.36, 22.447], [-12.889, 3.358, 19.995], [-12.886, 5.424, 23.53], [-12.886, 5.426, 18.905], [-7.517, 0.264, 22.45], [-7.507, 0.267, 19.996], [-7.52, 2.327, 23.535], [-7.526, 2.331, 18.9], [-9.307, 3.358, 22.457], [-9.307, 3.355, 20.009], [-9.308, 5.427, 23.531], [-9.308, 5.425, 18.923], [-3.942, 0.264, 22.448], [-3.939, 0.265, 19.993], [-3.944, 2.328, 23.531], [-3.951, 2.332, 18.901], [-5.733, 3.357, 22.454], [-5.737, 3.356, 20.004], [-5.731, 5.426, 23.53], [-5.73, 5.425, 18.919], [-7.519, 6.46, 22.456], [-7.514, 6.465, 20.006], [-7.518, 8.525, 23.531], [-7.513, 8.518, 18.896], [-0.368, 0.264, 22.455], [-0.374, 0.264, 20.003], [-0.37, 2.33, 23.537], [-0.374, 2.332, 18.911], [-2.156, 3.362, 22.456], [-2.165, 3.362, 20.005], [-2.157, 5.427, 23.538], [-2.154, 5.429, 18.911], [-3.941, 6.462, 22.455], [-3.94, 6.468, 20.004], [-3.945, 8.526, 23.535], [-3.939, 8.525, 18.893], [0.161, -0.026, 15.557], [-2.601, 3.405, 15.544], [-6.376, 1.004, 15.571], [-10.147, -1.41, 15.565], [-13.893, -3.818, 15.551], [-5.39, 6.851, 15.569], [-9.152, 4.446, 15.566], [-12.904, 2.019, 15.546], [-16.717, -0.362, 15.576], [-2.444, 6.388, 15.237], [-3.43, 0.536, 15.224], [-7.199, -1.87, 15.215], [-12.74, 4.996, 15.264], [-16.547, 2.616, 15.225], [-6.207, 3.978, 15.224], [-9.948, 1.562, 15.233], [-13.779, -0.838, 15.248], [-17.525, -3.239, 15.238], [-1.485, 0.233, 12.875], [-4.267, 3.674, 12.875], [-8.041, 1.265, 12.875], [-11.816, -1.144, 12.875], [-15.59, -3.552, 12.875], [-7.048, 7.115, 12.875], [-10.822, 4.706, 12.875], [-14.597, 2.297, 12.875], [-18.372, -0.111, 12.875], [-4.142, 6.657, 12.623], [-5.135, 0.808, 12.623], [-8.91, -1.601, 12.623], [-12.684, -4.01, 12.623], [-18.247, 2.872, 12.623], [-7.916, 4.249, 12.623], [-11.691, 1.84, 12.623], [-15.466, -0.569, 12.623], [-1.36, 3.216, 12.623], [-2.971, 0.466, 9.976], [-5.752, 3.906, 9.976], [-9.527, 1.498, 9.976], [-13.301, -0.911, 9.976], [-17.076, -3.32, 9.976], [-6.745, -1.943, 9.976], [-12.308, 4.939, 9.976], [-16.082, 2.53, 9.976], [-1.978, 6.315, 9.976], [-5.627, 6.89, 9.667], [-6.62, 1.04, 9.667], [-10.395, -1.368, 9.667], [-14.17, -3.777, 9.667], [-0.065, 0.008, 9.667], [-9.402, 4.481, 9.667], [-13.176, 2.073, 9.667], [-16.951, -0.336, 9.667], [-2.846, 3.449, 9.667], [-4.456, 0.698, 7.335], [-7.238, 4.139, 7.335], [-11.012, 1.73, 7.335], [-14.787, -0.678, 7.335], [-0.682, 3.107, 7.335], [-8.231, -1.71, 7.335], [-12.005, -4.119, 7.335], [-17.568, 2.763, 7.335], [-3.463, 6.548, 7.335], [-7.113, 7.123, 7.0], [-8.106, 1.273, 7.0], [-11.88, -1.136, 7.0], [-15.655, -3.544, 7.0], [-1.55, 0.241, 7.0], [-10.887, 4.714, 7.0], [-14.662, 2.305, 7.0], [-18.436, -0.103, 7.0], [-4.331, 3.682, 7.0]]}, "structure_after_dft": {"cell_A": [[-1.788, 9.291, 0.0], [-17.88, -6.194, 0.0], [0.0, 0.0, 30.538]], "symbols": ["Ga", "Ga", "S", "S", "Ga", "Ga", "S", "S", "Ga", "Ga", "S", "S", "Ga", "Ga", "S", "S", "Ga", "Ga", "S", "S", "Ga", "Ga", "S", "S", "Ga", "Ga", "S", "S", "Ga", "Ga", "S", "S", "Ga", "Ga", "S", "S", "Ga", "Ga", "S", "S", "Ga", "Ga", "S", "S", "Ga", "Ga", "S", "S", "Ga", "Ga", "S", "S", "Ga", "Ga", "S", "S", "Ga", "Ga", "S", "S", "Ga", "Ga", "S", "S", "Sn", "Sn", "Sn", "Sn", "Sn", "Sn", "Sn", "Sn", "Sn", "Sn", "Sn", "Sn", "Sn", "Sn", "Sn", "Sn", "Sn", "Sn", "Sn", "Sn", "Sn", "Sn", "Sn", "Sn", "Sn", "Sn", "Sn", "Sn", "Sn", "Sn", "Sn", "Sn", "Sn", "Sn", "Sn", "Sn", "Sn", "Sn", "Sn", "Sn", "Sn", "Sn", "Sn", "Sn", "Sn", "Sn", "Sn", "Sn", "Sn", "Sn", "Sn", "Sn", "Sn", "Sn", "Sn", "Sn", "Sn", "Sn", "Sn", "Sn", "Sn", "Sn", "Sn", "Sn", "Sn", "Sn", "Sn", "Sn", "Sn", "Sn", "Sn", "Sn"], "positions_A": [[-16.462, -2.835, 22.469], [-16.469, -2.842, 20.037], [-16.452, -0.763, 23.529], [-16.46, -0.772, 18.969], [-18.248, 0.265, 22.467], [-18.253, 0.265, 20.035], [-18.246, 2.333, 23.534], [-18.246, 2.325, 18.951], [-12.883, -2.826, 22.452], [-12.882, -2.825, 20.013], [-12.88, -0.764, 23.529], [-12.879, -0.765, 18.925], [-14.664, 0.272, 22.452], [-14.66, 0.273, 20.013], [-14.668, 2.332, 23.534], [-14.673, 2.332, 18.922], [-16.456, 3.362, 22.459], [-16.456, 3.355, 20.023], [-16.454, 5.428, 23.532], [-16.467, 5.426, 18.952], [-9.308, -2.826, 22.458], [-9.31, -2.826, 20.024], [-9.304, -0.758, 23.522], [-9.302, -0.759, 18.95], [-11.096, 0.272, 22.451], [-11.097, 0.273, 20.014], [-11.096, 2.336, 23.524], [-11.093, 2.339, 18.94], [-12.886, 3.366, 22.451], [-12.888, 3.364, 20.013], [-12.885, 5.43, 23.526], [-12.882, 5.431, 18.938], [-7.511, 0.272, 22.452], [-7.506, 0.275, 20.014], [-7.518, 2.333, 23.533], [-7.524, 2.334, 18.926], [-9.303, 3.367, 22.458], [-9.303, 3.364, 20.023], [-9.306, 5.433, 23.528], [-9.309, 5.433, 18.951], [-3.941, 0.264, 22.442], [-3.939, 0.265, 20.002], [-3.944, 2.327, 23.521], [-3.945, 2.334, 18.928], [-5.734, 3.36, 22.449], [-5.734, 3.358, 20.012], [-5.728, 5.426, 23.521], [-5.73, 5.427, 18.939], [-7.516, 6.463, 22.453], [-7.514, 6.467, 20.017], [-7.514, 8.527, 23.527], [-7.516, 8.524, 18.924], [-0.368, 0.265, 22.458], [-0.37, 0.264, 20.022], [-0.373, 2.329, 23.536], [-0.368, 2.328, 18.943], [-2.156, 3.363, 22.453], [-2.159, 3.363, 20.015], [-2.159, 5.425, 23.532], [-2.149, 5.428, 18.937], [-3.941, 6.461, 22.447], [-3.939, 6.465, 20.008], [-3.946, 8.523, 23.526], [-3.936, 8.527, 18.922], [0.207, -0.018, 15.529], [-2.561, 3.416, 15.525], [-6.319, 0.993, 15.529], [-10.095, -1.43, 15.521], [-13.849, -3.822, 15.519], [-5.341, 6.851, 15.531], [-9.093, 4.428, 15.52], [-12.86, 2.008, 15.522], [-16.673, -0.361, 15.53], [-2.439, 6.402, 15.222], [-3.415, 0.55, 15.221], [-7.192, -1.876, 15.224], [-12.745, 4.992, 15.227], [-16.553, 2.626, 15.213], [-6.191, 3.982, 15.224], [-9.955, 1.554, 15.225], [-13.781, -0.837, 15.22], [-17.534, -3.226, 15.217], [-1.485, 0.233, 12.837], [-4.267, 3.674, 12.837], [-8.041, 1.265, 12.837], [-11.816, -1.144, 12.837], [-15.59, -3.552, 12.837], [-7.048, 7.115, 12.837], [-10.822, 4.706, 12.837], [-14.597, 2.297, 12.837], [-18.372, -0.111, 12.837], [-4.142, 6.657, 12.593], [-5.135, 0.808, 12.593], [-8.91, -1.601, 12.593], [-12.684, -4.01, 12.593], [-18.247, 2.872, 12.593], [-7.916, 4.249, 12.593], [-11.691, 1.84, 12.593], [-15.466, -0.569, 12.593], [-1.36, 3.216, 12.593], [-2.971, 0.466, 9.988], [-5.752, 3.906, 9.988], [-9.527, 1.498, 9.988], [-13.301, -0.911, 9.988], [-17.076, -3.32, 9.988], [-6.745, -1.943, 9.988], [-12.308, 4.939, 9.988], [-16.082, 2.53, 9.988], [-1.978, 6.315, 9.988], [-5.627, 6.89, 9.679], [-6.62, 1.04, 9.679], [-10.395, -1.368, 9.679], [-14.17, -3.777, 9.679], [-0.065, 0.008, 9.679], [-9.402, 4.481, 9.679], [-13.176, 2.073, 9.679], [-16.951, -0.336, 9.679], [-2.846, 3.449, 9.679], [-4.456, 0.698, 7.343], [-7.238, 4.139, 7.343], [-11.012, 1.73, 7.343], [-14.787, -0.678, 7.343], [-0.682, 3.107, 7.343], [-8.231, -1.71, 7.343], [-12.005, -4.119, 7.343], [-17.568, 2.763, 7.343], [-3.463, 6.548, 7.343], [-7.113, 7.123, 7.012], [-8.106, 1.273, 7.012], [-11.88, -1.136, 7.012], [-15.655, -3.544, 7.012], [-1.55, 0.241, 7.012], [-10.887, 4.714, 7.012], [-14.662, 2.305, 7.012], [-18.436, -0.103, 7.012], [-4.331, 3.682, 7.012]]}}, {"contact_thickness": "10 planes", "contact_strains": [0.0157, -0.0047], "area_A2": 177.19, "weight": 0.5, "values": {"electron_barrier_eV": 0.532, "hole_barrier_eV": 2.743, "work_function_of_slab_underside_eV": 4.074, "vacuum_level_change_on_adding_sheet_eV": -0.002, "rigid_work_of_separation_J_per_m2": 0.291, "spacing_between_outer_planes_A": 3.341}, "largest_force_eV_per_A": 0.025, "structure_from_learned_potential": {"cell_A": [[-1.788, 9.291, 0.0], [-17.88, -6.194, 0.0], [0.0, 0.0, 33.246]], "symbols": ["Ga", "Ga", "S", "S", "Ga", "Ga", "S", "S", "Ga", "Ga", "S", "S", "Ga", "Ga", "S", "S", "Ga", "Ga", "S", "S", "Ga", "Ga", "S", "S", "Ga", "Ga", "S", "S", "Ga", "Ga", "S", "S", "Ga", "Ga", "S", "S", "Ga", "Ga", "S", "S", "Ga", "Ga", "S", "S", "Ga", "Ga", "S", "S", "Ga", "Ga", "S", "S", "Ga", "Ga", "S", "S", "Ga", "Ga", "S", "S", "Ga", "Ga", "S", "S", "Sn", "Sn", "Sn", "Sn", "Sn", "Sn", "Sn", "Sn", "Sn", "Sn", "Sn", "Sn", "Sn", "Sn", "Sn", "Sn", "Sn", "Sn", "Sn", "Sn", "Sn", "Sn", "Sn", "Sn", "Sn", "Sn", "Sn", "Sn", "Sn", "Sn", "Sn", "Sn", "Sn", "Sn", "Sn", "Sn", "Sn", "Sn", "Sn", "Sn", "Sn", "Sn", "Sn", "Sn", "Sn", "Sn", "Sn", "Sn", "Sn", "Sn", "Sn", "Sn", "Sn", "Sn", "Sn", "Sn", "Sn", "Sn", "Sn", "Sn", "Sn", "Sn", "Sn", "Sn", "Sn", "Sn", "Sn", "Sn", "Sn", "Sn", "Sn", "Sn", "Sn", "Sn", "Sn", "Sn", "Sn", "Sn", "Sn", "Sn", "Sn", "Sn", "Sn", "Sn", "Sn", "Sn", "Sn", "Sn", "Sn", "Sn"], "positions_A": [[-24.067, 0.272, 25.162], [-24.065, 0.272, 22.711], [-24.065, 2.337, 26.245], [-24.073, 2.34, 21.618], [-25.854, 3.367, 25.17], [-25.858, 3.367, 22.722], [-25.854, 5.436, 26.244], [-25.852, 5.431, 21.624], [-20.49, 0.273, 25.158], [-20.49, 0.271, 22.702], [-20.489, 2.34, 26.236], [-20.495, 2.346, 21.614], [-22.28, 3.37, 25.165], [-22.286, 3.368, 22.715], [-22.275, 5.439, 26.236], [-22.275, 5.441, 21.625], [-24.067, 6.47, 25.164], [-24.068, 6.476, 22.714], [-24.065, 8.535, 26.241], [-24.067, 8.533, 21.605], [-16.917, 0.277, 25.161], [-16.924, 0.278, 22.709], [-16.917, 2.341, 26.245], [-16.918, 2.346, 21.611], [-18.701, 3.376, 25.163], [-18.704, 3.382, 22.711], [-18.703, 5.439, 26.246], [-18.699, 5.443, 21.602], [-20.486, 6.472, 25.16], [-20.482, 6.48, 22.706], [-20.491, 8.536, 26.241], [-20.491, 8.538, 21.593], [-15.129, 3.369, 25.17], [-15.14, 3.369, 22.72], [-15.124, 5.439, 26.237], [-15.128, 5.439, 21.63], [-16.918, 6.469, 25.166], [-16.925, 6.474, 22.716], [-16.916, 8.536, 26.242], [-16.917, 8.537, 21.618], [-11.547, 3.371, 25.161], [-11.541, 3.378, 22.708], [-11.55, 5.436, 26.238], [-11.546, 5.432, 21.589], [-13.334, 6.467, 25.157], [-13.319, 6.472, 22.701], [-13.338, 8.529, 26.242], [-13.341, 8.536, 21.6], [-15.124, 9.56, 25.165], [-15.125, 9.554, 22.714], [-15.125, 11.629, 26.238], [-15.13, 11.63, 21.629], [-7.972, 3.37, 25.163], [-7.975, 3.374, 22.711], [-7.976, 5.435, 26.241], [-7.969, 5.433, 21.604], [-9.76, 6.464, 25.154], [-9.759, 6.463, 22.699], [-9.766, 8.528, 26.24], [-9.764, 8.534, 21.615], [-11.551, 9.562, 25.162], [-11.552, 9.56, 22.71], [-11.55, 11.628, 26.24], [-11.55, 11.624, 21.612], [0.108, -0.027, 18.329], [-2.709, 3.426, 18.393], [-6.469, 1.039, 18.353], [-10.194, -1.398, 18.332], [-14.006, -3.794, 18.384], [-5.491, 6.888, 18.376], [-9.218, 4.465, 18.341], [-12.975, 2.054, 18.356], [-16.782, -0.365, 18.331], [-2.556, 6.413, 17.943], [-3.536, 0.573, 17.934], [-7.25, -1.853, 17.976], [-12.878, 5.034, 17.952], [-16.627, 2.621, 17.971], [-6.282, 4.012, 17.949], [-10.052, 1.587, 17.988], [-13.841, -0.815, 17.955], [-17.662, -3.229, 17.964], [-1.485, 0.233, 15.7], [-4.267, 3.674, 15.7], [-8.041, 1.265, 15.7], [-11.816, -1.144, 15.7], [-15.59, -3.552, 15.7], [-7.048, 7.115, 15.7], [-10.822, 4.706, 15.7], [-14.597, 2.297, 15.7], [-18.372, -0.111, 15.7], [-4.142, 6.657, 15.3], [-5.135, 0.808, 15.3], [-8.91, -1.601, 15.3], [-12.684, -4.01, 15.3], [-18.247, 2.872, 15.3], [-7.916, 4.249, 15.3], [-11.691, 1.84, 15.3], [-15.466, -0.569, 15.3], [-1.36, 3.216, 15.3], [-2.971, 0.466, 12.95], [-5.752, 3.906, 12.95], [-9.527, 1.498, 12.95], [-13.301, -0.911, 12.95], [-17.076, -3.32, 12.95], [-6.745, -1.943, 12.95], [-12.308, 4.939, 12.95], [-16.082, 2.53, 12.95], [-1.978, 6.315, 12.95], [-5.627, 6.89, 12.436], [-6.62, 1.04, 12.436], [-10.395, -1.368, 12.436], [-14.17, -3.777, 12.436], [-0.065, 0.008, 12.436], [-9.402, 4.481, 12.436], [-13.176, 2.073, 12.436], [-16.951, -0.336, 12.436], [-2.846, 3.449, 12.436], [-4.456, 0.698, 10.104], [-7.238, 4.139, 10.104], [-11.012, 1.73, 10.104], [-14.787, -0.678, 10.104], [-0.682, 3.107, 10.104], [-8.231, -1.71, 10.104], [-12.005, -4.119, 10.104], [-17.568, 2.763, 10.104], [-3.463, 6.548, 10.104], [-7.113, 7.123, 9.655], [-8.106, 1.273, 9.655], [-11.88, -1.136, 9.655], [-15.655, -3.544, 9.655], [-1.55, 0.241, 9.655], [-10.887, 4.714, 9.655], [-14.662, 2.305, 9.655], [-18.436, -0.103, 9.655], [-4.331, 3.682, 9.655], [-5.942, 0.931, 7.434], [-8.723, 4.372, 7.434], [-12.498, 1.963, 7.434], [-16.272, -0.445, 7.434], [-2.167, 3.34, 7.434], [-9.716, -1.478, 7.434], [-13.491, -3.886, 7.434], [-19.053, 2.996, 7.434], [-4.948, 6.78, 7.434], [-6.81, -1.935, 7.0], [-9.591, 1.506, 7.0], [-13.366, -0.903, 7.0], [-17.14, -3.311, 7.0], [-3.035, 0.474, 7.0], [-12.372, 4.947, 7.0], [-16.147, 2.538, 7.0], [-2.042, 6.323, 7.0], [-5.817, 3.914, 7.0]]}, "structure_after_dft": {"cell_A": [[-1.788, 9.291, 0.0], [-17.88, -6.194, 0.0], [0.0, 0.0, 33.246]], "symbols": ["Ga", "Ga", "S", "S", "Ga", "Ga", "S", "S", "Ga", "Ga", "S", "S", "Ga", "Ga", "S", "S", "Ga", "Ga", "S", "S", "Ga", "Ga", "S", "S", "Ga", "Ga", "S", "S", "Ga", "Ga", "S", "S", "Ga", "Ga", "S", "S", "Ga", "Ga", "S", "S", "Ga", "Ga", "S", "S", "Ga", "Ga", "S", "S", "Ga", "Ga", "S", "S", "Ga", "Ga", "S", "S", "Ga", "Ga", "S", "S", "Ga", "Ga", "S", "S", "Sn", "Sn", "Sn", "Sn", "Sn", "Sn", "Sn", "Sn", "Sn", "Sn", "Sn", "Sn", "Sn", "Sn", "Sn", "Sn", "Sn", "Sn", "Sn", "Sn", "Sn", "Sn", "Sn", "Sn", "Sn", "Sn", "Sn", "Sn", "Sn", "Sn", "Sn", "Sn", "Sn", "Sn", "Sn", "Sn", "Sn", "Sn", "Sn", "Sn", "Sn", "Sn", "Sn", "Sn", "Sn", "Sn", "Sn", "Sn", "Sn", "Sn", "Sn", "Sn", "Sn", "Sn", "Sn", "Sn", "Sn", "Sn", "Sn", "Sn", "Sn", "Sn", "Sn", "Sn", "Sn", "Sn", "Sn", "Sn", "Sn", "Sn", "Sn", "Sn", "Sn", "Sn", "Sn", "Sn", "Sn", "Sn", "Sn", "Sn", "Sn", "Sn", "Sn", "Sn", "Sn", "Sn", "Sn", "Sn", "Sn", "Sn"], "positions_A": [[-24.053, 0.284, 25.124], [-24.05, 0.286, 22.686], [-24.062, 2.345, 26.208], [-24.061, 2.35, 21.607], [-25.847, 3.38, 25.131], [-25.846, 3.38, 22.695], [-25.846, 5.446, 26.202], [-25.84, 5.445, 21.615], [-20.478, 0.276, 25.122], [-20.48, 0.275, 22.684], [-20.481, 2.341, 26.199], [-20.489, 2.347, 21.612], [-22.274, 3.374, 25.133], [-22.277, 3.373, 22.698], [-22.263, 5.443, 26.198], [-22.267, 5.442, 21.623], [-24.055, 6.476, 25.13], [-24.056, 6.483, 22.694], [-24.055, 8.541, 26.202], [-24.055, 8.539, 21.6], [-16.908, 0.279, 25.123], [-16.913, 0.28, 22.686], [-16.91, 2.344, 26.2], [-16.91, 2.347, 21.608], [-18.698, 3.377, 25.125], [-18.698, 3.382, 22.687], [-18.692, 5.44, 26.202], [-18.689, 5.443, 21.597], [-20.474, 6.476, 25.122], [-20.472, 6.48, 22.683], [-20.48, 8.537, 26.202], [-20.481, 8.54, 21.59], [-15.122, 3.377, 25.132], [-15.129, 3.375, 22.699], [-15.112, 5.448, 26.191], [-15.115, 5.444, 21.627], [-16.908, 6.476, 25.126], [-16.913, 6.478, 22.691], [-16.906, 8.541, 26.198], [-16.906, 8.541, 21.61], [-11.542, 3.384, 25.12], [-11.534, 3.39, 22.683], [-11.538, 5.447, 26.195], [-11.535, 5.446, 21.586], [-13.322, 6.482, 25.118], [-13.311, 6.486, 22.679], [-13.33, 8.542, 26.2], [-13.332, 8.545, 21.588], [-15.117, 9.572, 25.126], [-15.114, 9.566, 22.69], [-15.116, 11.639, 26.196], [-15.122, 11.639, 21.622], [-7.965, 3.381, 25.122], [-7.961, 3.386, 22.686], [-7.965, 5.447, 26.194], [-7.956, 5.448, 21.6], [-9.752, 6.478, 25.114], [-9.749, 6.48, 22.674], [-9.759, 8.54, 26.194], [-9.752, 8.548, 21.601], [-11.546, 9.572, 25.117], [-11.543, 9.574, 22.679], [-11.543, 11.638, 26.191], [-11.538, 11.642, 21.605], [0.161, -0.019, 18.262], [-2.663, 3.437, 18.3], [-6.397, 0.999, 18.262], [-10.102, -1.445, 18.24], [-13.941, -3.819, 18.269], [-5.434, 6.872, 18.295], [-9.141, 4.414, 18.25], [-12.893, 2.018, 18.244], [-16.722, -0.381, 18.258], [-2.523, 6.422, 17.932], [-3.481, 0.562, 17.946], [-7.187, -1.897, 17.989], [-12.835, 5.0, 17.947], [-16.605, 2.603, 17.952], [-6.225, 3.979, 17.97], [-9.995, 1.538, 17.978], [-13.814, -0.837, 17.951], [-17.643, -3.229, 17.935], [-1.485, 0.233, 15.705], [-4.267, 3.674, 15.705], [-8.041, 1.265, 15.705], [-11.816, -1.144, 15.705], [-15.59, -3.552, 15.705], [-7.048, 7.115, 15.705], [-10.822, 4.706, 15.705], [-14.597, 2.297, 15.705], [-18.372, -0.111, 15.705], [-4.142, 6.657, 15.263], [-5.135, 0.808, 15.263], [-8.91, -1.601, 15.263], [-12.684, -4.01, 15.263], [-18.247, 2.872, 15.263], [-7.916, 4.249, 15.263], [-11.691, 1.84, 15.263], [-15.466, -0.569, 15.263], [-1.36, 3.216, 15.263], [-2.971, 0.466, 12.976], [-5.752, 3.906, 12.976], [-9.527, 1.498, 12.976], [-13.301, -0.911, 12.976], [-17.076, -3.32, 12.976], [-6.745, -1.943, 12.976], [-12.308, 4.939, 12.976], [-16.082, 2.53, 12.976], [-1.978, 6.315, 12.976], [-5.627, 6.89, 12.456], [-6.62, 1.04, 12.456], [-10.395, -1.368, 12.456], [-14.17, -3.777, 12.456], [-0.065, 0.008, 12.456], [-9.402, 4.481, 12.456], [-13.176, 2.073, 12.456], [-16.951, -0.336, 12.456], [-2.846, 3.449, 12.456], [-4.456, 0.698, 10.175], [-7.238, 4.139, 10.175], [-11.012, 1.73, 10.175], [-14.787, -0.678, 10.175], [-0.682, 3.107, 10.175], [-8.231, -1.71, 10.175], [-12.005, -4.119, 10.175], [-17.568, 2.763, 10.175], [-3.463, 6.548, 10.175], [-7.113, 7.123, 9.7], [-8.106, 1.273, 9.7], [-11.88, -1.136, 9.7], [-15.655, -3.544, 9.7], [-1.55, 0.241, 9.7], [-10.887, 4.714, 9.7], [-14.662, 2.305, 9.7], [-18.436, -0.103, 9.7], [-4.331, 3.682, 9.7], [-5.942, 0.931, 7.514], [-8.723, 4.372, 7.514], [-12.498, 1.963, 7.514], [-16.272, -0.445, 7.514], [-2.167, 3.34, 7.514], [-9.716, -1.478, 7.514], [-13.491, -3.886, 7.514], [-19.053, 2.996, 7.514], [-4.948, 6.78, 7.514], [-6.81, -1.935, 7.111], [-9.591, 1.506, 7.111], [-13.366, -0.903, 7.111], [-17.14, -3.311, 7.111], [-3.035, 0.474, 7.111], [-12.372, 4.947, 7.111], [-16.147, 2.538, 7.111], [-2.042, 6.323, 7.111], [-5.817, 3.914, 7.111]]}}], "run_times": ["starting structure from the learned potential PET-MAD, 2 runs (136 to 154 atoms): 32 to 62 s each on 16 vCPUs (AMD EPYC).", "r²SCAN+rVV10 relaxation in our DFT code, 2 runs (136 to 154 atoms): 1,239 to 1,746 s each on 60 vCPUs (Intel Xeon).", "r²SCAN+rVV10 single point in our DFT code, 2 runs (136 to 154 atoms): 266 to 364 s each on 60 vCPUs (AMD EPYC, Intel Xeon).", "r²SCAN+rVV10 single points on the whole and its two parts in our DFT code, 2 runs (136 to 154 atoms): 332 to 895 s each on 60 vCPUs (Intel Xeon)."]}